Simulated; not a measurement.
{"formula": "Y2AlGe", "space_group": "Amm2", "property": "orbital make-up of the electronic states", "method": {"name": "r²SCAN, with Löwdin's projections of the states", "program": "our DFT code", "known_error": "In our tests on 61 crystals, our DFT code and VASP agreed within 0.05 eV on a centre and 1 point on a share nine times in ten, but another choice of orbitals often changes a share by 10 to 60% of itself, and typically moves a centre by 0.1 eV, or by 0.3 for an early metal's d and 0.7 for a metal's p."}, "notes": ["Our DFT code projects the states on free atoms' orbitals, made orthogonal by Löwdin's method, and our own script averages over energy, so counts and shares are approximate.", "A shell's centre is the mean energy of the middle 80% of its filled states, over all its element's atoms, and its marks are the means around their 10% and 90% points. Its count includes its share of the bonds, so a formally empty shell has one too.", "Energies are from the Fermi level, and states are counted down to −17 eV. A shell may have gaps between its marks, so its centre is a mean and needn't be a level. Weight in a distant band can pull a mark far out, and the centre too.", "Densities of states are of both spins, and are converged to about 5%, except beside narrow peaks and in dips. Those at the Fermi level are averaged over about 0.1 eV, so beside a steep edge they take in its tail.", "The rest of the states lies in shells that aren't named, such as most elements' outer s, or in no orbital, as between the atoms. Most metals' empty p shells aren't projected on, so their neighbours' counts and shares take in part of that weight.", "The d shell of Y is wide enough to take in part of the neighbours' states, so its weight in the filled states and at the Fermi level can be too high."], "caution": "The crystal's structure or ground state is in some doubt; see the notes after the results.", "values": {"filled_shells": {"Y 4d": {"electrons_per_atom": 2.0, "centre_eV": -1.7, "lower_mark_eV": -5.7, "upper_mark_eV": -0.3}, "Al 3p": {"electrons_per_atom": 2.3, "centre_eV": -2.19, "lower_mark_eV": -7.0, "upper_mark_eV": -0.6}, "Ge 4s": {"electrons_per_atom": 1.3, "centre_eV": -8.76, "lower_mark_eV": -9.7, "upper_mark_eV": -4.9}, "Ge 4p": {"electrons_per_atom": 3.2, "centre_eV": -2.56, "lower_mark_eV": -5.1, "upper_mark_eV": -1.2}}, "states_at_the_fermi_level_per_eV_per_atom": 0.34, "mean_states_per_eV_per_atom_in_ranges_from_the_fermi_level": {"−1.5 to 0 eV": 0.64, "−0.3 to 0 eV": 0.53, "0 to 0.3 eV": 0.39, "0 to 1.5 eV": 0.5}, "shares_at_the_fermi_level_percent": {"Y 4d": 73, "Al 3p": 14, "Ge 4p": 7, "the rest": 5}, "states_at_the_fermi_level_per_eV_per_atom_of_its_element": {"Y 4d": 0.49, "Al 3p": 0.19, "Ge 4s": 0.004, "Ge 4p": 0.088}}, "structure": {"cell": {"a": 4.011, "b": 4.344, "c": 10.932}, "sites": [["Y", "2a", 0, 0, 0], ["Y", "2b", 0.5, 0, 0.2834], ["Al", "2a", 0, 0, 0.7142], ["Ge", "2b", 0.5, 0, 0.5652]], "relaxed_in": "r²SCAN", "starting_structure": "a calculated one, made by putting other elements into a structure from the Materials Project or the Crystallography Open Database and relaxing it with the learned potential PET-OMat"}, "ground_state": {"method": "r²SCAN", "program": "our DFT code", "energy_above_hull_meV_per_atom": 19, "magnetic_order": "antiferromagnetic"}, "notes_on_the_results": {"notes": ["Within 1.5 eV of the Fermi level the density of states, per eV and atom and averaged over about 0.1 eV, is highest (1.00) at the lower end of that range. Within 1.5 eV of the Fermi level it is lowest (0.28) at the upper end of that range.", "The remaining notes are on the crystal's structure and ground state.", "Only some starts reach its moments, and DFT often gives such a metal moments that the real one lacks, so this one's may not be real."]}, "run_times": {"this_property": ["Our DFT code, r²SCAN single point with density of states (8 atoms, 288 k-points, 1,440-point k-mesh for the density of states, spin-polarised): 40 s on 16 vCPUs (AMD EPYC)."]}}